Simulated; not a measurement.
{"step": "CHOH* → CH* + OH*", "face": "Ru(10-15)", "about": "Part of a network of reactions for the thermal atomic layer deposition of Ru on itself. The slab was cut from the crystal at rev-vdW-DF2's lattice (a = 2.711, c = 4.276 Å), and is 7.2 Å thick, with its lowest 50% of atoms held. It has narrow (0001) terraces, between steps of both close-packed sorts. In rev-vdW-DF2's tests of this slab with Cl, CO and an adatom, a finer k-mesh than the energies' moved an energy of adsorption by up to 0.01 eV (0.6%), a wider cell (where the site was the same) by 0.01 eV (0.6%), and more held layers by 0.13 eV (7.0%), where the percentages are of those energies' mean size.", "method": "Plane-wave PAW DFT in our DFT code. rev-vdW-DF2 made the structures and vibrations, from starts that learned potentials proposed, and r²SCAN+rVV10, optB88-vdW and RPBE are single points on those structures. optB88-vdW is close kin to rev-vdW-DF2, so their agreement shows little, and RPBE has no dispersion, so it binds large fragments too weakly. A star marks what is adsorbed. Each fragment is alone in its cell on a clean face, where a film that grows is crowded and rough. Energies are electronic, with no zero-point energy unless they say so. The slab is Ru80, with its lowest 40 atoms held, in a cell of 1.35 nm² by 22.5 Å, with a dipole correction. Its k-mesh is 2×2 shifted for structures and 3×3 for energies, which are extrapolated from a Gaussian smearing of 0.2 eV. Each energy had a search for lower electronic states. rev-vdW-DF2's also tested for a magnet, and the other methods have spin only where it found one. Wavenumbers are with the slab held still, so by the reduced mass the stretch of a bond to one of its atoms is too low, by up to about half where that atom is much the lighter. Reactants and products are each at their lowest found, and apart, from runs that aren't among those timed here. Atoms count as bonded within 1.22 times the sum of their covalent radii plus 0.1 Å, and hollows of different stacking aren't told apart.", "search": "The learned potential PET-MAD began 18 scans and 40 guesses with the bonds half made, and refined the lowest, which it also tried at 24 other places. Another learned potential climbed from 32 copies of the lowest tops. DFT tried 4 of the lowest paths, and a lower one may exist. Moves between sites and conformers are taken to be faster than the step. One calculator jumped between all these structures, which is the likely cause of any warning on its trajectory's energy.", "known_errors": ["Against 15 barriers of small molecules on Ru, Rh, Ir and NiAl, derived from measurements (three are those of functionals that match molecular beams, one of them RPBE), the mean absolute error was 0.41 eV (46% of the mean size) in rev-vdW-DF2, 0.50 (55%) in r²SCAN+rVV10, 0.35 (39%) in optB88-vdW and 0.16 (18%) in RPBE. On average rev-vdW-DF2 put the 7 from the gas 0.56 eV (77%) too low, the 5 splittings on the surface 0.29 eV (31%) too low and the 3 recombinations 0.28 eV (22%) too high. In rev-vdW-DF2, 29 differences between them of over 0.2 eV (0.87 on average) were 58% off, and 86% had the right sign. So rev-vdW-DF2 missed our pass mark (0.2 eV and 25%, with differences under 50% off and 85% right in sign). RPBE met it. Trends between faces are barely tested. No measured case had a halogen, a precursor or a large ligand, or was on Mo or a silicide.", "A random 162 steps were searched again on PET-MAD alone, about three times as hard and from another seed. In rev-vdW-DF2 its top was over 0.1 eV lower (about 14% of a typical barrier) in 24, and that much higher in 11. Only 10 of the lower ones were converged saddles that lead to the products, and those were at most 0.5 eV lower.", "As a test of the program alone, VASP made r²SCAN+rVV10 single points on the same structures for 1099 steps of smaller fragments without spin. Its barriers differed from our DFT code's by a mean 0.004 eV (0.6% of their mean size), and by at most 0.03."], "outcome": "The top is a saddle that was converged on DFT's forces, with a negative curvature along its mode. DFT relaxations from its two sides gave the structures before and after it. Those could stop at 0.05 eV/Å, so either may be a shelf and no true minimum.", "top_above_the_reactants_eV": {"rev-vdW-DF2": 0.48, "r²SCAN+rVV10": 0.41, "optB88-vdW": 0.5, "RPBE": 0.84, "range": "0.43 eV, 77% of their mean size (0.09 eV without RPBE)"}, "reaction_energy_eV": {"rev-vdW-DF2": -1.47, "r²SCAN+rVV10": -1.65, "optB88-vdW": -1.4, "RPBE": -1.28, "range": "0.37 eV, 26% of their mean size (0.25 eV without RPBE)", "signs": "agree"}, "rates": {"about": "By transition-state theory, at kT/h over the highest in free energy of the top and the two sides, with no tunnelling, diffusion or count of equivalent paths. Where two fragments meet, a constant is per site, and is to be multiplied by both coverages. The adsorbate's atoms vibrate harmonically on a rigid slab, with imaginary modes and those under 50 cm⁻¹ raised to that, which understates the entropy of what is loosely bound.", "°C": [200, 300, 400], "forward": {"rev-vdW-DF2_zero_point_change_to_the_top_eV": -0.05, "rev-vdW-DF2_prefactor_over_the_top_at_300_°C_per_s": "1.6e+12", "log10_rate_constant_per_s": {"rev-vdW-DF2": [7.7, 8.5, 9.1], "r²SCAN+rVV10": [8.4, 9.1, 9.6], "optB88-vdW": [7.5, 8.3, 8.9], "RPBE": [3.8, 5.3, 6.3], "range": [4.6, 3.8, 3.3], "range_without_RPBE": [0.9, 0.8, 0.7]}}, "backward": {"rev-vdW-DF2_zero_point_change_to_the_top_eV": 0.01, "rev-vdW-DF2_prefactor_over_the_top_at_300_°C_per_s": "2.7e+12", "log10_rate_constant_per_s": {"rev-vdW-DF2": [-8.4, -4.8, -2.2], "r²SCAN+rVV10": [-9.6, -5.7, -3.0], "optB88-vdW": [-7.9, -4.3, -1.8], "RPBE": [-10.3, -6.3, -3.5], "range": [2.4, 2.0, 1.7], "range_without_RPBE": [1.7, 1.4, 1.2]}}}, "in_rev-vdW-DF2": {"apart": {"CHOH*": "C to 2 Ru", "CH*": "C to 4 Ru", "OH*": "O to 2 Ru"}, "along_the_path": {"before": {"eV_against_the_top_on_the_structures_mesh": -0.27, "parting_C1–O3_Å": 1.48, "bonded": "C to 2 Ru; O to 1 Ru"}, "top": {"eV_against_the_top_on_the_structures_mesh": 0.0, "parting_C1–O3_Å": 1.82, "bonded": "C to 2 Ru; O to 2 Ru"}, "after": {"eV_against_the_top_on_the_structures_mesh": -1.46, "parting_C1–O3_Å": 4.1, "bonded": "C to 4 Ru; O to 2 Ru"}}, "at_the_top": {"bonds_to_the_slab_Å": {"C1–Ru(s)": [1.99, 2.01], "O3–Ru(s)": [2.15, 2.23]}, "own_bonds_Å": {"C1–H2": 1.1, "O3–H4": 0.98}, "bader_charge_e": -0.61, "bader_charges_e": {"C1": -0.23, "H2": 0.07, "O3": -1.0, "H4": 0.56}, "work_function_eV": {"clean": 4.87, "with_it": 4.61}, "d_band_centre_of_the_bonded_atoms_when_clean_eV": -1.42, "largest_move_of_a_slab_atom_Å": 0.11, "wavenumbers_cm-1": "396i 204 257 366 413 475 575 718 775 997 3002 3497", "structure_Å": "C1 0.00 0.00 0.53; H2 -0.50 0.17 1.50; O3 0.18 -1.80 0.67; H4 -0.29 -2.28 1.39; Ru(s) -0.50 0.35 -1.38; Ru(s) 1.78 0.59 -0.15; Ru(s) -0.21 -2.35 -1.45; Ru(s) 2.15 -2.09 -0.14"}}, "run_times": ["a search for a fragment's poses with the learned potential PET-MAD (84 atoms): 149 s on 16 vCPUs (AMD EPYC).", "a search for a step's saddles with the learned potential PET-MAD (84 atoms): 1,000 s on 16 vCPUs (Intel Xeon).", "rev-vdW-DF2 search for a saddle and its ends in our DFT code, with the learned potential PET-MAD choosing the steps, 2 runs (84 atoms): 869 to 1,334 s each on 16 vCPUs (AMD EPYC, Intel Xeon).", "rev-vdW-DF2 relaxation of a slab in our DFT code (80 atoms): 45 s on 16 vCPUs (AMD EPYC).", "rev-vdW-DF2 single point on a slab in our DFT code, with a search for lower electronic states, 3 runs (80 to 84 atoms): 29 to 797 s each on 16 vCPUs (AMD EPYC, Intel Xeon).", "r²SCAN+rVV10 single point on a slab in our DFT code, with a search for lower electronic states, 2 runs (80 to 84 atoms): 156 to 303 s each on 16 vCPUs (AMD EPYC, Intel Xeon).", "optB88-vdW single point on a slab in our DFT code, with a search for lower electronic states, 2 runs (80 to 84 atoms): 54 to 75 s each on 16 vCPUs (AMD EPYC).", "RPBE single point on a slab in our DFT code, with a search for lower electronic states, 2 runs (80 to 84 atoms): 37 to 55 s each on 16 vCPUs (AMD EPYC).", "searches for saddles and their ends with a learned potential, and not DFT (84 atoms): 15 s on one shared H100.", "rev-vdW-DF2 force constants of an adsorbate by finite differences in our DFT code (84 atoms): 489 s on 16 vCPUs (AMD EPYC)."]}